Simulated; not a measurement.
{"formula": "KZn2(BO3)Cl2", "space_group": "R32", "property": "phonon spectrum", "method": {"name": "harmonic phonons by finite displacements in r²SCAN", "program": "The DFT code for the forces and phonopy 4.13 for the interpolation, with our own scripts for the force constants and sums", "known_error": "In our tests of r²SCAN on insulators without moments, the highest optical frequency at Γ, without any longitudinal shift, was typically 1.3% from the measured one (91 crystals) and the entropy at 298 K 1.2% (62), with nine in ten within about 6 and 4%, but one soft polar mode was 30% too low."}, "notes": ["The force constants are from frozen waves at 8 distinct wavevectors, on a superlattice that is at least 19 Å across.", "The LO–TO splitting is from Born charges and ε∞ found by perturbation theory with r²SCAN.", "The optical frequencies at Γ are without the shift of the longitudinal modes.", "The sums over the modes are given whether or not the crystal survives to each temperature, and leave out anharmonicity and thermal expansion.", "An instability between the calculated wavevectors could be missed, as could a weak one to a uniform strain.", "The Debye temperature is that of a Debye spectrum with the same mean frequency, and can lie far from the usual one, which rests on the sound waves.", "The dispersion's lines are in the reciprocal axes of the conventional cell, and run from Γ up to the wave that doubles the primitive cell. A point with * is interpolated, which is least sure for the lowest branches, and can make a real mode imaginary. At ζ = 0 the longitudinal modes have their shift for that direction.", "Wavevectors q are in the reciprocal axes of the conventional cell.", "The remaining notes are on the crystal's structure and ground state.", "The gap in r²SCAN is typically 20 to 30% too narrow, by our tests."], "values": {"has_imaginary_modes": false, "highest_frequency_cm-1": 1343, "optical_frequencies_at_gamma_cm-1": [43, 43, 91, 93, 93, 128, 128, 141, 160, 160, 195, 218, 218, 280, 314, 394, 394, 499, 695, 695, 716, 974, 1269, 1269], "highest_longitudinal_frequency_at_gamma_cm-1": 1331, "frequencies_at_zone_boundary_cm-1": {"q = (0, 0, 3/2)": [23, 23, 38, 38, 45, 93, 93, 97, 127, 127, 147, 160, 160, 208, 218, 218, 312, 314, 394, 394, 505, 695, 695, 727, 974, 1269, 1269], "q = (0, 1/2, 1)": [35, 51, 65, 78, 83, 104, 113, 114, 129, 131, 138, 148, 168, 200, 224, 241, 287, 289, 423, 426, 469, 678, 699, 712, 977, 1294, 1343], "q = (1/2, 0, 1/2)": [44, 55, 64, 72, 95, 106, 112, 114, 124, 125, 139, 148, 168, 199, 227, 241, 286, 290, 423, 426, 469, 678, 699, 712, 977, 1295, 1342]}, "dispersion_cm-1": {"(ζ, 0, 0)": {"ζ = 0": [0, 0, 0, 43, 43, 91, 93, 93, 128, 138, 141, 160, 175, 195, 218, 222, 280, 314, 394, 432, 499, 695, 700, 716, 974, 1269, 1331], "ζ = 3/4": [29, 43, 60, 76, 82, 88, 103, 109, 126, 132, 152, 162, 169, 176, 220, 231, 289, 300, 407, 428, 487, 688, 697, 717, 975, 1281, 1328], "ζ = 3/2": [35, 51, 65, 78, 83, 104, 113, 114, 129, 131, 138, 148, 168, 200, 224, 241, 287, 289, 423, 426, 469, 678, 699, 712, 977, 1294, 1343]}, "(ζ, ζ, 0)": {"ζ = 0": [0, 0, 0, 43, 43, 91, 93, 93, 128, 138, 141, 160, 175, 195, 218, 222, 280, 314, 394, 432, 499, 695, 700, 716, 974, 1269, 1331], "ζ = 1/3*": [44, 64, 70, 79, 88, 100, 108, 110, 121, 129, 141, 154, 155, 216, 217, 250, 286, 286, 426, 426, 463, 686, 686, 711, 978, 1322, 1322], "ζ = 1/2": [35, 51, 65, 78, 83, 104, 113, 114, 129, 131, 138, 148, 168, 200, 224, 241, 287, 289, 423, 426, 469, 678, 699, 712, 977, 1294, 1343]}, "(0, 0, ζ)": {"ζ = 0": [0, 0, 0, 43, 43, 93, 93, 114, 128, 128, 141, 160, 160, 209, 218, 218, 313, 314, 394, 394, 505, 695, 695, 727, 974, 1269, 1269], "ζ = 3/4*": [13, 16, 30, 34, 48, 87, 100, 105, 124, 131, 145, 159, 160, 209, 218, 218, 313, 314, 394, 394, 505, 695, 696, 727, 974, 1268, 1270], "ζ = 3/2": [23, 23, 38, 38, 45, 93, 93, 97, 127, 127, 147, 160, 160, 208, 218, 218, 312, 314, 394, 394, 505, 695, 695, 727, 974, 1269, 1269]}}, "density_of_states": {"bin_width_cm-1": 100, "percent_of_modes": [22, 29, 15, 1, 11, 0, 7, 4, 0, 4, 0, 0, 3, 4]}, "mean_frequency_cm-1": 355, "mean_frequency_by_element_cm-1": {"K": 98, "Zn": 186, "B": 907, "O": 512, "Cl": 141}, "debye_temperature_of_the_mean_frequency_K": 681, "widest_gap_cm-1": 290, "branch_groups": [{"branches": 16, "range_cm-1": [0, 250], "kinetic_energy_percent": {"Zn": 30, "Cl": 29, "O": 20, "K": 19}}, {"branches": 2, "range_cm-1": [280, 314], "kinetic_energy_percent": {"Cl": 67, "Zn": 31}}, {"branches": 2, "range_cm-1": [394, 433], "kinetic_energy_percent": {"O": 66, "Zn": 17, "B": 17}}, {"branches": 1, "range_cm-1": [463, 505], "kinetic_energy_percent": {"O": 77, "B": 13}}, {"branches": 2, "range_cm-1": [678, 700], "kinetic_energy_percent": {"O": 92}}, {"branches": 1, "range_cm-1": [711, 727], "kinetic_energy_percent": {"B": 70, "O": 29}}, {"branches": 1, "range_cm-1": [974, 978], "kinetic_energy_percent": {"O": 99}}, {"branches": 2, "range_cm-1": [1268, 1343], "kinetic_energy_percent": {"B": 73, "O": 27}}], "zero_point_energy_meV_per_atom": 66.0, "vibrational_free_energy_meV_per_atom": {"50 K": 65, "100 K": 62, "200 K": 45, "298 K": 21, "600 K": -90, "1000 K": -292}, "vibrational_entropy_J_per_K_mol_atoms": {"50 K": 3.9, "100 K": 10.3, "200 K": 20.3, "298 K": 27.5, "600 K": 42.2, "1000 K": 54.2}, "isochoric_heat_capacity_J_per_K_mol_atoms": {"50 K": 6.5, "100 K": 11.9, "200 K": 16.8, "298 K": 19.2, "600 K": 22.6, "1000 K": 24.0}, "isochoric_specific_heat_at_298_K_J_per_g_K": 0.578, "mean_on_site_force_constant_N_per_m": {"K": 25, "Zn": 185, "B": 638, "O": 358, "Cl": 59}, "rms_displacement_along_one_axis_at_298_K_Å": {"K": 0.194, "Zn": 0.116, "B": 0.11, "O": 0.134, "Cl": 0.182}, "rms_displacement_along_one_axis_at_0_K_Å": {"K": 0.074, "Zn": 0.046, "B": 0.056, "O": 0.064, "Cl": 0.071}, "rms_displacement_by_axis_at_298_K_Å": {"K": {"c": 0.219, "perpendicular to c": 0.18}, "Zn": {"c": 0.149, "perpendicular to c": 0.095}, "B": {"c": 0.149, "perpendicular to c": 0.085}, "O": {"c": 0.192, "perpendicular to c": 0.092}, "Cl": {"c": 0.146, "perpendicular to c": 0.198}}}, "structure": {"cell": {"a": 4.948, "c": 26.383}, "sites": [["K", "3a", 0, 0, 0], ["Zn", "6c", 0, 0, 0.1944], ["B", "3b", 0, 0, 0.5], ["O", "9e", 0.2774, 0, 0.5], ["Cl", "6c", 0, 0, 0.2798]], "relaxed_in": "r²SCAN", "starting_structure": "a calculated one from the Materials Project"}, "ground_state": {"method": "r²SCAN", "program": "dft", "energy_above_hull_meV_per_atom": 0, "magnetic_order": "none"}, "notes_on_the_results": {"notes": ["The zone's boundary is listed only where a wave doubles the cell. The softest mode there has 56% of its kinetic energy on Zn and 26% on O, and moves the atoms mostly perpendicular to c."]}, "run_times": {"this_property": ["r²SCAN single point, 13 runs (9 atoms, 128 k-points): 15 to 29 s each on 4 vCPUs (AMD EPYC), summing to 5.4 min.", "r²SCAN single point, 5 runs (18 atoms, 64 k-points): 10 to 17 s each on 16 vCPUs, summing to 64 s.", "r²SCAN single point, 86 runs: from 7 s (18 atoms, 64 k-points) to 2.3 min (36 atoms, 32 k-points) on 16 vCPUs, summing to 45 min.", "r²SCAN DFPT permittivity and Born charges with their ground state (9 atoms, 50 k-points, further k-points of its own for the field's response): 7 s on 16 vCPUs (AMD EPYC).", "phonopy, phonon spectrum and thermal properties from given force constants (9 atoms): 2 s on 4 vCPUs (AMD EPYC).", "phonopy, phonon density of states from given force constants (9 atoms): 2 s on 4 vCPUs (AMD EPYC).", "phonopy, phonon dispersion from given force constants (9 atoms): 1 s on 4 vCPUs (AMD EPYC).", "Together these used 13 vCPU-hours."]}}